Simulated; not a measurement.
{"formula": "TlAgV2O6", "space_group": "C2/c", "property": "Seebeck coefficient against doping and temperature", "of": {"carriers": "holes"}, "method": {"name": "Boltzmann equation at a constant relaxation time, on HSE06's bands with spin–orbit coupling, as our own script fitted them to its levels and r²SCAN's", "program": "The DFT code and BoltzTraP2 26.3.1", "known_error": "In our only tests with gaps over 1 eV in r²SCAN, on three oxides and TiCoSb, whose gaps reach 2.2 eV, it fell short of all 14 measured coefficients, typically by a third."}, "notes": ["BoltzTraP2 interpolated the bands from 84 k-points that symmetry leaves distinct, and misses further points near the edges by about 3 meV.", "Each mass is that of one parabolic band with as many holes and the same conductivity or Seebeck coefficient.", "The values without an axis are for grains of all orientations side by side. In so low a symmetry the axes are the conductivity's principal ones, which are found anew at each doping and temperature.", "While one sign of carrier conducts, the coefficient depends on how the relaxation time changes with energy, and not on its length. The second set of values has scattering in proportion to the density of states, which in doped crystals missed measurements by more, nearly always falling short, and sometimes had the wrong sign.", "Doping only moves the Fermi level in the static crystal's bands, which is crude at 10²¹ per cm³. Phonon drag and polarons are left out, and whether the crystal can be so doped or so heated isn't calculated.", "The remaining notes are on the crystal's structure and ground state.", "r²SCAN puts Cu's and Ag's filled d levels too high, so such a compound's gap is typically 0.8 to 1.5 eV too narrow, and can close."], "caution": "Some of these results are doubtful; see the notes after them.", "values": {"net_doping_per_cm3": [1e+18, 1e+19, 1e+20, 1e+21], "seebeck_coefficient_microvolt_per_K": {"300 K": [790, 591, 393, 194], "600 K": [828, 630, 431, 231], "900 K": [854, 656, 457, 258]}, "seebeck_coefficient_with_scattering_by_density_of_states_microvolt_per_K": {"300 K": [770, 571, 374, 183], "600 K": [828, 630, 432, 233], "900 K": [868, 670, 472, 274]}, "seebeck_coefficient_by_axis_microvolt_per_K": {"best conducting": {"300 K": [785, 587, 388, 190], "600 K": [830, 631, 433, 233], "900 K": [858, 660, 462, 262]}, "second": {"300 K": [796, 598, 399, 197], "600 K": [825, 626, 428, 226], "900 K": [847, 649, 450, 250]}, "third": {"300 K": [790, 592, 394, 196], "600 K": [830, 632, 433, 232], "900 K": [855, 657, 458, 258]}}, "conductivity_over_relaxation_time_1e18_per_ohm_m_s": {"300 K": [0.0019, 0.019, 0.19, 1.7], "600 K": [0.0012, 0.012, 0.12, 1.1], "900 K": [0.00092, 0.0092, 0.091, 0.87]}, "conductivity_over_relaxation_time_by_axis_1e18_per_ohm_m_s": {"best conducting": {"300 K": [0.0026, 0.026, 0.25, 2.3], "600 K": [0.0017, 0.017, 0.17, 1.6], "900 K": [0.0013, 0.013, 0.13, 1.2]}, "second": {"300 K": [0.0019, 0.019, 0.19, 1.8], "600 K": [0.0012, 0.012, 0.12, 1.2], "900 K": [0.00091, 0.0091, 0.091, 0.86]}, "third": {"300 K": [0.0011, 0.011, 0.11, 1.0], "600 K": [0.00075, 0.0075, 0.075, 0.7], "900 K": [0.00057, 0.0057, 0.057, 0.54]}}, "fermi_level_below_the_valence_band_top_eV": {"300 K": [-0.19, -0.13, -0.07, 0.0], "600 K": [-0.42, -0.3, -0.18, -0.06], "900 K": [-0.67, -0.49, -0.31, -0.12]}, "conductivity_mass_in_electron_masses": {"300 K": [15, 15, 15, 16], "600 K": [23, 23, 23, 25], "900 K": [31, 31, 31, 32]}, "seebeck_mass_in_electron_masses": {"300 K": [9.9, 9.9, 9.8, 9.1], "600 K": [6.7, 6.7, 6.6, 6.2], "900 K": [5.4, 5.4, 5.4, 5.2]}, "highest_power_factor_over_relaxation_time_1e10_W_per_m_K2_s": {"300 K": 6.4, "600 K": 6.1, "900 K": 5.8}, "doping_at_that_power_factor_per_cm3": {"300 K": 1e+21, "600 K": 1e+21, "900 K": 1e+21}, "seebeck_coefficient_at_that_power_factor_microvolt_per_K": {"300 K": 194, "600 K": 231, "900 K": 258}, "gap_of_these_bands_eV": 3.54}, "structure": {"cell": {"a": 10.743, "b": 10.184, "c": 5.839, "beta": 103.48}, "sites": [["Tl", "4e", 0, 0.2142, 0.25], ["Ag", "4e", 0, 0.6063, 0.25], ["V", "8f", 0.2139, 0.0822, 0.7834], ["O", "8f", 0.127, 0.4234, 0.1501], ["O", "8f", 0.1553, 0.0115, 0.0198], ["O", "8f", 0.1628, 0.2339, 0.7308]], "relaxed_in": "r²SCAN", "starting_structure": "a measured one from the Crystallography Open Database"}, "ground_state": {"method": "r²SCAN", "program": "dft", "energy_above_hull_meV_per_atom": 0, "magnetic_order": "none"}, "notes_on_the_results": {"notes": ["The holes are so heavy that they may hop rather than move in bands, which the calculation assumes.", "The bands are r²SCAN's, corrected by a fit to HSE06's own levels at 36 k-points. Near the edges the fit misses a point that is left out of it by about 6 meV, on average.", "The bands have a gap of 3.54 eV, against a gap of 2.35 eV in r²SCAN with spin–orbit coupling.", "Within 0.3 eV of their top, the valence bands have maxima at the zone-boundary point k = (1, 0, 0) (one valley) and at a point near k = (0.21, 0, 0.38) (2 valleys, 0.18 eV lower). Here k is in the reciprocal axes of the conventional cell. Near the valence band's top the fit misses one of HSE06's own levels by 32 meV, so a valley there may be only the fit's, and the holes' masses and coefficients may be well off. Valleys with a barrier of under 15 meV between them count as one.", "The highest power factor is sought among the dopings of 10¹⁷ to 10²¹ per cm³ that give the coefficient the carriers' own sign, and leave the Fermi level within 0.5 eV of the gap. At 300, 600 and 900 K it is still rising at one of those limits."]}, "run_times": {"this_property": ["r²SCAN+SOC single point with band energies, 4 runs (20 atoms, 36 k-points): from 10 s (bands at 6 k-points) to 41 s (bands at 74 k-points) on 16 vCPUs (AMD EPYC), summing to 88 s.", "Gaussian-process model of a hybrid's correction to the bands, 3 runs: 1 to 3 s each on 4 vCPUs (AMD EPYC), summing to 5 s.", "HSE06+SOC single point with band energies, 3 runs (20 atoms, 12 k-points, light settings): from 96 s to 2.9 min (both of those: bands at 9 k-points) on 32 vCPUs (Intel Xeon), summing to 7.2 min.", "BoltzTraP2, band interpolation and Boltzmann transport (20 atoms, 18 bands, 84 irreducible k-points): 8 s on 4 vCPUs (AMD EPYC).", "BoltzTraP2, band interpolation and search for valleys (20 atoms, 18 bands, 84 irreducible k-points): 3 s on 4 vCPUs (AMD EPYC).", "Together these used 4.2 vCPU-hours."]}}